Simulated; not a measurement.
{"formula": "Y2TeSeS", "space_group": "C2/m", "property": "effective masses", "method": {"name": "r²SCAN+rVV10 without spin–orbit coupling or phonons, as the bare bands' conductivity masses, averaged over each edge's carriers at 300 K", "program": "The DFT code and BoltzTraP2 26.3.1", "known_error": "In our tests against HSE06 with spin–orbit coupling, r²SCAN's mean masses were 8% off for the electrons of 12 semiconductors and 13% off for the holes of nine, which were mostly too light."}, "notes": ["A carrier's mass is the harmonic mean over directions.", "The distance to the next band is the least at one k-point, among the states within 0.1 eV of the edge.", "Spin–orbit coupling on its heavy atoms can change the masses markedly.", "Coordinates of k are in the reciprocal axes of the conventional cell.", "The remaining notes are on the crystal's structure and ground state.", "The gap in r²SCAN+rVV10 is typically 20 to 30% too narrow, by our tests."], "values": {"electron_mass_mₑ": 0.9, "electron_masses_by_direction_mₑ": {"along b": 0.73, "at 4° from the normal to the ab plane": 0.88, "at 4° from a": 1.2}, "electron_density_of_states_mass_mₑ": 1.1, "effective_density_of_conduction_states_at_300_K_per_cm3": 2.9e+19, "conduction_bottom_at": "zone-boundary point k = (1, 0, 0)", "distance_to_the_next_conduction_band_eV": 0.24, "hole_mass_mₑ": 0.79, "hole_masses_by_direction_mₑ": {"at 15° from the normal to the ab plane": 0.42, "along b": 1.4, "at 15° from a": 1.5}, "hole_density_of_states_mass_mₑ": 1.1, "effective_density_of_valence_states_at_300_K_per_cm3": 2.7e+19, "valence_top_at": "zone-boundary point k = (0, 0, 0.5)", "distance_to_the_next_valence_band_eV": 0.16}, "structure": {"cell": {"a": 16.117, "b": 4.362, "c": 11.047, "beta": 132.15}, "sites": [["Y", "4i", 0.0977, 0, 0.3656], ["Y", "4i", 0.3254, 0, 0.9352], ["Te", "4i", 0.3113, 0, 0.3704], ["Se", "4i", 0.4349, 0, 0.8121], ["S", "4i", 0.1311, 0, 0.8759]], "relaxed_in": "r²SCAN+rVV10", "starting_structure": "a calculated one from the Alexandria database"}, "ground_state": {"method": "r²SCAN+rVV10", "program": "dft", "energy_above_hull_meV_per_atom": 108, "magnetic_order": "none"}, "run_times": {"this_property": ["r²SCAN+rVV10 single point with band energies, 6 runs (10 atoms, 40 k-points): from 7 s (bands at 60 k-points) to 22 s (bands at 320 k-points) on 16 vCPUs (AMD EPYC), summing to 90 s.", "BoltzTraP2, band interpolation and Boltzmann transport (10 atoms, 7 bands, 748 irreducible k-points): 27 s on 4 vCPUs (Intel Xeon).", "Together these used 26 vCPU-minutes."]}}